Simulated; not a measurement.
{"title": "Electromigration: the electrons' wind on dissolved Zn as it jumps into a vacancy of Ag", "method": "Plane-wave PAW DFT, at 570 eV with a Fermi–Dirac smearing of 0.1 eV and no spin–orbit coupling, in a cell of 64 sites at the cold lattice. r²SCAN relaxed this named jump's ends, from shaken starts, and its path, by a nudged elastic band of five images, and searched its start and top for lower electronic states. Other routes through the crystal weren't searched here. On a spline through that band, and with no further relaxation, 11 images (half of them by symmetry) gave self-consistent Hamiltonians on 5×5×5 k-points, which the program projected on s, p and d orbitals on 2×2×2. The highest energy is that of a parabola through the top three. The wind is from our own script, and not from that program. It sets each Hamiltonian into the infinite crystal, solves for the scattered waves at the Fermi level (broadened by 0.06 eV) to all orders, fills them as a current would with one relaxation time for all, and sums their work on the atom and its yielding neighbours. Between images it interpolates the Hamiltonians by a cubic, and takes more points of that wherever the force peaks. PBEsol, RPBE and LAK take the same path, scaled to each one's own volume of the crystal, and start from the same spin state. This is a jump in the bulk, whereas atoms in a thin line mostly move along its boundaries and faces. LAK's energies aren't given.", "our tests": "From cells of 64 sites to ones of 108 or 125, r²SCAN's K changed by 1 to 11% for the own atoms of Al, Cu and Mo, by 9 µΩ·cm (over half of a value near zero) for Rh's, and by 40% for Ni in NiAl. From about 100 sites to twice as many, it changed by 7% for that jump and by 4% for one of Al in CuAl2. Twice as many images changed it by 2% or less for Mn in Cu and Nb in Al3Nb, by 3 and 12 µΩ·cm (17% and nearly all, of values near zero) for Ir in IrAl and Rh in RhSi, and by 6 to 48% for Co in Cu, Rh, Ir, W and Co2Si, whose electronic state seems to switch on the way. A band of 11 images changed it by at most 5% in five crooked jumps, and twice the broadening raised Mo's by 11%. On unrelaxed jumps in PBEsol, a rough second route through the program's own linear response gave the force at the top within about 15% in Cu and Al and 35% in Mo. The single relaxation time is untested, and matters most where electrons and holes nearly cancel.", "lab check": "This method missed its lab check. Against 14 firmly measured effective charges times resistivities, nearly all in noble or simple metals, the main method had the wrong sign in 1 (sodium, whose cold cell distorted), and erred by a factor of 1.7 on average, with a wrong sign counted as tenfold. Against 14 less certain ones it had the wrong sign in 4, and the factor was 3.3. In transition metals its sign was wrong in 3 of 4. Most measurements include the direct force, and laboratories differ severalfold. We found none for Ru, Mo, Rh, Ir, W or a compound.", "host": {"formula": "Ag", "structure": "fcc", "space group": "Fm-3m (225)", "a, b and c in r²SCAN, Å": [4.105, 4.105, 4.105]}, "jump": {"sites": "from the Ag site to another", "length, Å": 2.9, "in units of a, b and c": [0.0, 0.5, 0.5]}, "result": {"about": "K is the current's work over the whole jump, divided by the jump's length, the charge e and the current density. It's negative where the atom is pushed along the electrons' flow, towards the anode, and K over the metal's resistivity is the wind's part of this jump's effective charge Z*. The field's direct force isn't in it. An element's measured Z* combines all the jumps that carry it through the crystal, and a solute's also has the flow of vacancies around it.", "the wind's coefficient K, in µΩ·cm, for a current along the jump": {"r²SCAN": -178, "PBEsol": -146, "RPBE": -195, "LAK": -235}, "K with the Fermi level 0.05 eV lower and higher, in r²SCAN": [-179, -178], "direction": "As calculated, with the current along the jump, the wind pushes it along the electrons' flow in each method, and their range is 47% of their mean.", "the size of its mean force at 10 MA/cm², in r²SCAN, eV/µm": 0.18, "the highest energy over the start, with no current, eV": {"r²SCAN": 0.36, "PBEsol": 0.45, "RPBE": 0.31}, "rates": {"about": "The common logarithm of (kT/h) exp(−E/kT), per second, for this jump once the vacancy is there, with the highest energy as E. The prefactor is assumed, so it may be a power of ten or two off. In our tests, larger cells changed such barriers by up to 7%, or by up to about 2.5 powers of ten at 105 °C.", "105 °C": {"r²SCAN": 8.1, "PBEsol": 6.9, "RPBE": 8.8}, "400 °C": {"r²SCAN": 10.5, "PBEsol": 9.8, "RPBE": 10.8}}}, "along the path, in r²SCAN": {"the atom's progress along the jump at each image, Å": [0.01, 0.28, 0.55, 0.85, 1.15, 1.45, 1.75, 2.06, 2.35, 2.63, 2.89], "energy at each image, eV": [0.0, 0.04, 0.14, 0.25, 0.33, 0.36, 0.33, 0.25, 0.14, 0.04, 0.0], "K in each stretch between images, µΩ·cm": [-132, -154, -181, -205, -216, -217, -205, -182, -154, -132], "its nearest atoms in r²SCAN, Å": {"at the start": ["4 Ag at 2.83", "2 Ag at 2.87", "3 Ag at 2.88", "2 Ag at 2.89"], "at the top": ["4 Ag at 2.58"]}, "the whole defect's resistivity, µΩ·cm per at.%": {"by our script, with Ziman's formula, along the jump": {"at the start": 2.67, "at the middle image": 4.19}, "at the start, as a mean over directions": {"by that formula": 2.19, "by the program's own solver, in r²SCAN": 2.1}}}, "series": ["The electrons' wind on dissolved Zn in conductors for wiring", "The electrons' wind on atoms that jump 2.90 Å into a vacancy of Ag"], "structures, in r²SCAN": {"crystal": {"primitive vectors, Å": [[0.0, 2.0523, 2.0523], [2.0523, 0.0, 2.0523], [2.0523, 2.0523, 0.0]], "atoms, Å": ["Ag 0 0 0"], "supercell, in primitive vectors": [[4, 0, 0], [0, 4, 0], [0, 0, 4]]}, "the jump's two sites, Å": [[0.0, 0.0, 0.0], [0.0, 2.0523, 2.0523]], "the atom and its nearest at the start, from its first site": ["Zn 0.004 0.006 0.008", "Ag 1.979 0.032 2.028", "Ag 1.98 2.026 0.035", "Ag -1.976 0.034 2.026", "Ag -1.975 2.029 0.032", "Ag 0 -2.027 2.032", "Ag 0.003 2.031 -2.026", "Ag 2.034 -2.034 0.001", "Ag 2.034 0.001 -2.034", "Ag -2.035 -2.034 0.001", "Ag -2.034 0 -2.035", "Ag -0.002 -2.039 -2.04", "Ag 0.001 0.025 4.094", "Ag 0.002 4.094 0.026", "Ag 4.098 0.006 0.007", "Ag -4.097 0.007 0.005", "Ag -0.003 -4.111 0", "Ag 0 0.001 -4.11"], "the atom and its nearest at the top, from its first site": ["Zn 0 1.026 1.026", "Ag 2.137 2.048 0.003", "Ag -2.138 0.004 2.05", "Ag 2.136 -0.002 2.052", "Ag -2.136 2.054 0", "Ag -0.002 0.063 4.004", "Ag 0.002 1.989 -1.952", "Ag -0.001 -1.954 1.992", "Ag 0.001 4.006 0.06", "Ag -2.049 -2.022 -0.004", "Ag -2.048 -0.003 -2.023", "Ag 2.048 2.056 4.075", "Ag 2.049 4.075 2.056", "Ag -2.049 2.056 4.075", "Ag -2.047 4.076 2.057", "Ag 2.048 -0.004 -2.022", "Ag 2.047 -2.024 -0.005", "Ag 0 -2.016 -2.016", "Ag 0 4.068 4.069"]}, "run_times": ["r²SCAN relaxation of the perfect crystal (1 atoms): 7 s on 8 vCPUs (AMD EPYC).", "r²SCAN relaxations and nudged elastic band in the DFT code (63 atoms): 1,542 s on 16 vCPUs (AMD EPYC).", "r²SCAN single points along a jump, with their models in local orbitals, in the DFT code (63 atoms): 1,238 s on 16 vCPUs (AMD EPYC).", "PBEsol stresses of the perfect crystal, for its volume, in the DFT code (1 atoms): 8 s on 8 vCPUs (AMD EPYC).", "PBEsol single points along a jump, with their models in local orbitals, in the DFT code (63 atoms): 684 s on 16 vCPUs (AMD EPYC).", "RPBE stresses of the perfect crystal, for its volume, in the DFT code (1 atoms): 8 s on 8 vCPUs (AMD EPYC).", "RPBE single points along a jump, with their models in local orbitals, in the DFT code (63 atoms): 2,334 s on 16 vCPUs (Intel Xeon).", "LAK stresses of the perfect crystal, for its volume, in the DFT code (1 atoms): 7 s on 8 vCPUs (AMD EPYC).", "LAK single points along a jump, with their models in local orbitals, in the DFT code (63 atoms): 1,715 s on 16 vCPUs (Intel Xeon).", "r²SCAN residual resistivity in the DFT code (63 atoms): 94 s on 16 vCPUs (AMD EPYC)."]}